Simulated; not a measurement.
{"formula": "Sc2NbCrC3", "space_group": "Cmcm", "property": "relaxed structure and formation energy", "method": {"name": "r²SCAN", "program": "dft", "known_error": "On alloys and other crystals with few anions or none in our tests, it missed measured formation enthalpies by 0.05 eV per atom and volumes by 1.5% on average. Its competing phases and elements may have used any of our builds. Put on one zero, their energies agreed within 0.13 meV per atom in nine of ten, but about one magnetic run in fifty ended in another state."}, "notes": ["A learned potential took the relaxation's first steps, and DFT finished it. No distortion of lower symmetry was looked for, except any that an order of spins or orbitals brings, so the crystal may be unstable against one.", "The hull is built from a list of measured and predicted phases of these elements, in the same method. Most of those were relaxed by a learned potential and then loosely by DFT, which in a few left the potential's cell as it was.", "In our tests the cohesive energies of 22 transition metals missed by 0.4 eV per atom on average, and a compound carries its elements' errors in proportion.", "The states at the Fermi level are averaged over about 0.1 eV.", "A label such as C1 counts that element's sites, in the structure's order.", "Our list of phases has no other structure of this formula, so none was compared.", "r²SCAN puts the magnetic metals Cr, Fe and Co too low in energy beside many of their compounds, so one that has been made can seem unstable, most of all where that element is among its competing phases. In our tests, the formation energies of CoSb, Co₂P, Zr₂Co, HfCo₂, FeGe, FeSi and Cr₃Si lay about 0.1 to 0.2 eV per atom above measured ones, but those of Pt's alloys with Cr or Fe (CrPt₃, FePt, FePt₃ and Fe₃Pt) lay about as far below."], "values": {"formation_energy_eV_per_atom": -0.552, "energy_above_hull_meV_per_atom": 59, "cohesive_energy_eV_per_atom": 6.38, "band_gap_eV": 0.0, "states_at_fermi_level_per_eV_per_atom": 0.34, "unenhanced_sommerfeld_coefficient_mJ_per_K2_per_mol_of_atoms": 0.79, "density_g_per_cm3": 5.08, "volume_Å3_per_atom": 12.65, "magnetic_order": "none", "dimensions_of_bonding": 3, "is_polar": false, "nearest_neighbours_Å": {"Cr–C": 1.85, "Nb–C": 2.1, "Sc–C": 2.27}, "neighbours": {"Sc": "5 C at 2.27 to 2.44 Å, 3 Cr (1 at 2.90 and 2 at 2.97 Å), 4 Nb (1 at 3.13, 1 at 3.14 and 2 at 3.25 Å) and 5 Sc (2 at 3.27, 2 at 3.42 and 1 at 3.48 Å) [1 more Cr at 3.43 Å]", "Nb": "5 C (1 at 2.10, 2 at 2.26 and 2 at 2.32 Å), 2 Cr at 3.04 Å, 2 Nb at 3.06 Å and 8 Sc (2 at 3.13, 2 at 3.14 and 4 at 3.25 Å)", "Cr": "3 C (2 at 1.85 and 1 at 1.86 Å), 6 Sc (2 at 2.90 and 4 at 2.97 Å) and 2 Nb at 3.04 Å", "C1": "1 Cr at 1.86 Å, 3 Nb (1 at 2.10 and 2 at 2.32 Å) and 2 Sc at 2.27 Å", "C2": "1 Cr at 1.85 Å, 1 Nb at 2.26 Å and 4 Sc (2 at 2.32, 1 at 2.37 and 1 at 2.44 Å)"}, "lowest_mixture_of_other_formulas": [{"formula": "ScNbC2", "space_group": "R-3m", "share_of_atoms": 0.343, "formation_energy_eV_per_atom": -0.748, "structure_is_from": "OQMD"}, {"formula": "Sc4Nb2C5", "space_group": "P1", "share_of_atoms": 0.314, "formation_energy_eV_per_atom": -0.727, "structure_is_from": "our own calculations"}, {"formula": "Sc3CrC4", "space_group": "Immm", "share_of_atoms": 0.229, "formation_energy_eV_per_atom": -0.552, "structure_is_from": "Alexandria"}, {"formula": "Cr", "share_of_atoms": 0.114}], "energy_above_that_mixture_meV_per_atom": 59}, "structure": {"cell": {"a": 8.016, "b": 9.531, "c": 4.635}, "sites": [["Sc", "8g", 0.2172, 0.1213, 0.25], ["Nb", "4c", 0, 0.3954, 0.25], ["Cr", "4c", 0, 0.8113, 0.25], ["C", "4c", 0, 0.6159, 0.25], ["C", "8g", 0.2194, 0.8722, 0.25]], "relaxed_in": "r²SCAN", "before_relaxation": {"source": "a calculated one, made by putting other elements into a structure from the Materials Project or the Crystallography Open Database and relaxing it with the learned potential PET-OMat", "space_group": "Cmcm", "cell": {"a": 8.029, "b": 9.588, "c": 4.64}, "sites": [["Sc", "8g", 0.217, 0.1208, 0.25], ["Nb", "4c", 0, 0.3948, 0.25], ["Cr", "4c", 0, 0.8115, 0.25], ["C", "4c", 0, 0.6158, 0.25], ["C", "8g", 0.22, 0.8717, 0.25]]}}, "notes_on_the_results": {"notes": ["Through its 5 C, Sc shares edges with 4 Sc, 3 Nb and 1 Cr, and corners with 5 Sc (Sc–C–Sc 168 to 177°), 1 Nb and 3 Cr. Through its 5 C, Nb shares edges with 6 Sc and 2 Nb, and corners with 2 Sc, 2 Nb (Nb–C–Nb 175°) and 5 Cr. Through its 3 C, Cr shares edges with 2 Sc, and corners with 6 Sc and 5 Nb.", "The formation energy is relative to hcp Sc (ferromagnetic in r²SCAN, unlike the real metal; the moments lower that metal by about 40 meV per Sc atom), bcc Nb, antiferromagnetic bcc Cr and graphite.", "No lower state came from starting with parallel or opposed spins."]}, "run_times": {"relaxation_and_ground_state": ["r²SCAN single point, 12 runs: from 8 s (14 atoms, 224 k-points, light settings) to 1.9 min (28 atoms, 112 k-points, spin-polarised, light settings) on 4 vCPUs, summing to 9.8 min.", "r²SCAN single point, 5 runs: from 8 s (14 atoms, 180 k-points, spin-polarised, light settings) to 22 s (28 atoms, 96 k-points, spin-polarised, light settings) on 16 vCPUs, summing to 69 s.", "r²SCAN single point, 3 runs (28 atoms, spin-polarised, light settings): from 4 s to 4 s (both of those: 96 k-points) on one H100 GPU, summing to 11 s.", "r²SCAN relaxation, 3 runs: from 10 s (14 atoms, 200 k-points, 5 steps) to 54 s (28 atoms, 108 k-points, spin-polarised, 8 steps) on 16 vCPUs, summing to 1.9 min.", "r²SCAN relaxation, 2 runs (spin-polarised): 6 s (28 atoms, 108 k-points, 8 steps) and 8 s (14 atoms, 200 k-points, 9 steps) on one H100 GPU.", "r²SCAN single point with band energies (14 atoms, 250 k-points, bands at 222 k-points): 70 s on 4 vCPUs (Intel Xeon Platinum 8175M).", "Together these used 92 vCPU-minutes and 26 s of an H100."]}}